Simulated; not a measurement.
{"formula": "TiVB4", "space_group": "P6/mmm", "property": "orbital make-up of the electronic states", "method": {"name": "r²SCAN, with Löwdin's projections of the states", "program": "our DFT code", "known_error": "In our tests on 61 crystals, our DFT code and VASP agreed within 0.05 eV on a centre and 1 point on a share nine times in ten, but another choice of orbitals often changes a share by 10 to 60% of itself, and typically moves a centre by 0.1 eV, or by 0.3 for an early metal's d and 0.7 for a metal's p."}, "notes": ["Our DFT code projects the states on free atoms' orbitals, made orthogonal by Löwdin's method, and our own script averages over energy, so counts and shares are approximate.", "A shell's centre is the mean energy of the middle 80% of its filled states, over all its element's atoms, and its marks are the means around their 10% and 90% points. Its count includes its share of the bonds, so a formally empty shell has one too.", "Energies are from the Fermi level, and states are counted down to −17 eV. A shell may have gaps between its marks, so its centre is a mean and needn't be a level. Weight in a distant band can pull a mark far out, and the centre too.", "Densities of states are of both spins, and are converged to about 5%, except beside narrow peaks and in dips. Those at the Fermi level are averaged over about 0.1 eV, so beside a steep edge they take in its tail.", "The rest of the states lies in shells that aren't named, such as most elements' outer s, or in no orbital, as between the atoms. Most metals' empty p shells aren't projected on, so their neighbours' counts and shares take in part of that weight."], "values": {"filled_shells": {"Ti 3d": {"electrons_per_atom": 2.9, "centre_eV": -3.52, "lower_mark_eV": -8.5, "upper_mark_eV": -0.9}, "V 3d": {"electrons_per_atom": 3.9, "centre_eV": -3.39, "lower_mark_eV": -8.0, "upper_mark_eV": -0.5}, "B 2p": {"electrons_per_atom": 2.6, "centre_eV": -5.87, "lower_mark_eV": -10.7, "upper_mark_eV": -3.1}}, "states_at_the_fermi_level_per_eV_per_atom": 0.31, "mean_states_per_eV_per_atom_in_ranges_from_the_fermi_level": {"−1.5 to 0 eV": 0.17, "−0.3 to 0 eV": 0.28, "0 to 0.3 eV": 0.35, "0 to 1.5 eV": 0.59}, "shares_at_the_fermi_level_percent": {"V 3d": 56, "Ti 3d": 29, "B 2p": 14, "the rest": 2}, "states_at_the_fermi_level_per_eV_per_atom_of_its_element": {"Ti 3d": 0.53, "V 3d": 1.05, "B 2p": 0.064}}, "structure": {"cell": {"a": 3.004, "c": 6.238}, "sites": [["Ti", "1a", 0, 0, 0], ["V", "1b", 0, 0, 0.5], ["B", "4h", "1/3", "2/3", 0.2568]], "relaxed_in": "r²SCAN", "starting_structure": "a calculated one from the Materials Project"}, "ground_state": {"method": "r²SCAN", "program": "our DFT code", "energy_above_hull_meV_per_atom": 4, "magnetic_order": "none"}, "notes_on_the_results": {"notes": ["Within 1.5 eV of the Fermi level the density of states, per eV and atom and averaged over about 0.1 eV, is highest (1.03) at +1.35 eV. Within 1.5 eV of the Fermi level it is lowest (0.099) at −1.05 eV."]}, "run_times": {"this_property": ["Our DFT code, r²SCAN single point with density of states (6 atoms, 1,176 k-points, 6,875-point k-mesh for the density of states): 14 s on 4 vCPUs (AMD EPYC)."]}}